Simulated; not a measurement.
{"formula": "CuF3", "space_group": "C2/m", "property": "band gap", "method": {"name": "HSE06, without phonons or spin–orbit coupling", "program": "dft", "known_error": "In our tests on 44 magnetic insulators of 3d metals, HSE06 missed the measured gap, mostly an edge of absorption, by 0.7 eV on average, and was usually too wide."}, "notes": ["Whether the gap is direct is judged in the zone of the magnetic cell, which is twice as large as the crystal's primitive cell and folds its bands.", "Excitations within a partly filled d shell can absorb light far below this gap.", "The remaining notes are on the crystal's structure and ground state.", "r²SCAN+rVV10 can choose the wrong magnetic order, or give one to a crystal that really has none."], "caution": "The crystal's structure or ground state is in some doubt; see the notes after the results.", "structure": {"cell": {"a": 4.987, "b": 8.623, "c": 4.683, "beta": 110.46}, "sites": [["Cu", "4g", 0, 0.1665, 0], ["F", "4i", 0.2151, 0, 0.2333], ["F", "8j", 0.2444, 0.1796, 0.769]], "relaxed_in": "r²SCAN+rVV10", "starting_structure": "a calculated one from the Alexandria database"}, "values": {"band_gap_eV": 3.82, "gap_type": "direct", "least_direct_gap_eV": 3.82}, "ground_state": {"method": "r²SCAN+rVV10", "program": "dft", "energy_above_hull_meV_per_atom": 59, "band_gap_eV": 1.78, "magnetic_order": "antiferromagnetic"}, "notes_on_the_results": {"notes": ["The remaining notes are on the crystal's structure and ground state.", "The crystal lies 59 meV per atom above another structure of this formula, one from our own calculations in space group R-3c."]}, "run_times": {"this_property": ["HSE06 single point with band energies (16 atoms, 45 k-points, bands at 8 k-points, spin-polarised): 24 s on 16 vCPUs (AMD EPYC)."]}}